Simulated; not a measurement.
{"formula": "Zr2Mn3Ge", "space_group": "C2/m", "property": "magnetic ground state among collinear orders", "method": {"name": "r²SCAN", "program": "dft", "known_error": "On metals of V to Ni other than oxides and halides in our tests, it told rightly whether a magnet has a net moment or is an antiferromagnet in 82 of 96, made strong magnets' net moments 14% too large on average, and gave moments to 13 of 22 that have no magnetic order. Its competing phases and elements may have used any of our builds. Put on one zero, their energies agreed within 0.13 meV per atom in nine of ten, but about one magnetic run in fifty ended in another state."}, "notes": ["The moments are spins alone, and a site's is that within a sphere whose radius is about 0.4 of its atom's shortest bond.", "A label such as Mn2 counts that element's sites, in the structure's order.", "Moments that are too large can reverse the polarisation's sign, as they do in iron.", "In our tests r²SCAN made most magnetic metals' net moments too large, a few by over half. A weak moment can be several times too large, and even a large one may not be real.", "r²SCAN's large moments on Mn made several metals' volumes over 5% too large in our tests."], "caution": "Some of these results are doubtful; see the notes after them.", "values": {"magnetic_order": "ferrimagnetic", "kind_of_order_is_decided_in_this_method": false, "net_moment_μB_per_formula_unit": 1.66, "magnetisation_T": 0.2, "site_moments_μB": {"Zr": -0.45, "Mn2": 3.17, "Mn1": -3.29}, "spin_polarisation_at_fermi_level_percent": -18, "list_of_orders": [{"order": "the ground state's order (spins opposed in 2/3 of the Mn–Mn pairs at 2.64 Å, 2/3 at 4.48 Å and 2/3 at 4.57 Å)", "energy_meV_per_magnetic_atom": -14.6}, {"order": "spins opposed in 2/3 of the Mn–Mn pairs at 2.64 Å, 1/3 at 4.48 Å and 2/3 at 4.57 Å", "energy_meV_per_magnetic_atom": -4.2}, {"order": "parallel spins on Mn with Zr opposed", "energy_meV_per_magnetic_atom": 0}, {"order": "spins opposed in 2/3 of the Mn–Mn pairs at 2.64 Å, 2/3 at 4.48 Å and 1/3 at 4.57 Å", "energy_meV_per_magnetic_atom": 8.6}]}, "structure": {"cell": {"a": 8.76, "b": 5.243, "c": 5.2, "beta": 124.03}, "sites": [["Zr", "4i", 0.379, 0, 0.6295], ["Mn", "2a", 0, 0, 0], ["Mn", "4e", 0.25, 0.25, 0], ["Ge", "2c", 0, 0, 0.5]], "relaxed_in": "r²SCAN", "starting_structure": "a calculated one from the Alexandria database"}, "ground_state": {"method": "r²SCAN", "program": "dft", "energy_above_hull_meV_per_atom": 98}, "notes_on_the_results": {"notes": ["By their coarse meshes of k-points, the list's energies can be several meV off.", "The polarisation is averaged over about 0.1 eV, and is negative since it favours the minority spin.", "Another structure of this formula, one built by analogy with a form of Zr₂Fe₃Ge, in space group P6_3/mmc, lies 36 meV per atom below the crystal.", "The magnetic order is undecided, since most of the net moment is that of Mn spins, alone or in chains or layers, on which the other spins' couplings largely cancel, and no order was obtained that differs only in that these alternate. The values are for the one that ends lowest. Spins are opposed in all of the Mn1–Mn2 pairs at 2.55 Å and in none of the Mn2–Mn2 pairs at 2.62 Å.", "This is the lowest state found from nine collinear starts. The list's distances and energies, per Mn, are from rougher runs with fewer k-points, on the structure relaxed from parallel spins. With the two compared states relaxed and with the full k-points, this state lies 58 meV per Mn below the state whose large Mn spins are parallel. The list leaves out further states, from +9.4 up.", "By our own fit to the orders' energies, the couplings compete. So a non-collinear order, which this search leaves out, is likely to be lower.", "This order ends lower than in the list, after a relaxation that strains the crystal by up to 4.2% and shifts atoms by up to 0.05 Å.", "The starting and relaxed structures are both distorted forms of one more symmetric crystal, but about different axes of it. The given structure, and any values by direction, are those of one domain of that distortion. A mixture of domains, or warmth, could average the distortion out."]}}